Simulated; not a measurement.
{"material": "amorphous SiO₂/largely crystalline HfO₂ with an oxide layer of 75% Dy and 25% Sn", "family": "dipole layers between amorphous silica and largely crystalline hafnia", "design": {"dopant": "Dy", "codopant": "Sn", "share": 25}, "added_cations_1e14_per_cm2": {"Dy": 5.44, "Sn": 1.81}, "method": "Learned potentials made this structure. NEP89 quenched the two films, and PET-MAD relaxed them, and then, with every mass set to 25 u, melted the middle of the stack at 5000 K, held it at 3200 K for 4.5 ps, cooled it to 1400 K in 9 ps and then to 100 K, and relaxed it. r²SCAN in our DFT code at 500 eV (PAW, Γ point, dipole correction) then relaxed it for up to 12 steps, towards 0.12 eV/Å. Atoms tagged 0 stayed where the potentials put them, and those tagged 2 moved as one body. The undoped stacks' and crystalline oxides' values were calculated beforehand in our DFT code, with the same PAW files. A threshold shift is the vacuum step of a blank, which is the same stack with a layer of HfO₂, less this stack's. The learned potential is poor for open 4f shells, so it melted Y in place of Dy, and only the DFT relaxation tells the two apart. There Dy is trivalent, with its 4f electrons held in the core, so their levels are left out of the gap.", "check_against_measurements": "This method missed its check: for six elements, differences between mean shifts were 0.32 V off, where 0.25 was allowed and predicting no change gives 0.44. That supports a large change's direction, and not its size. The other quantities are unchecked. Measured with Dy alone, in other stacks: about −0.25 V from a 1 nm cap, of which an unknown share reached the interface (Van Elshocht et al., Journal of Vacuum Science and Technology B 27, 209, 2009). No measured shift was compared for Sn.", "limits": "There is no silicon channel, gate metal or fixed charge, and the layer was put at the interface by hand. The potentials have no explicit long-range electrostatics. PET-MAD's energies favour large dipoles more than r²SCAN's do, so it probably exaggerates differences between layers. The slab's free faces can set its gap. The melt's height is fixed by an assumed volume for each oxide, which the added thickness mostly repeats.", "note": "This is one small glass. Its step scatters from glass to glass by 0.6 to 1.2 V, depending on the layer, so only the mean of many is a prediction. A state's shares are as our DFT code divides it among the atoms, and another division would give other shares.", "caution": "Some of these results are doubtful; see the notes after them.", "zero_of_the_shifts": "The blank only adds HfO₂ to HfO₂, which should shift nothing, yet its vacuum step lies 0.26 ± 0.05 V from that of the stack with no layer, for an unknown cause. So the zero of these shifts is unsure by about that much, and those from the blank were mostly more negative than the measured ones. This layer's mean shift is negative from the blank and positive from the stack with no layer, so the calculation doesn't show which way it moves a threshold.", "threshold_shift_of_all_cells_V": {"mean": -0.245, "standard_error": 0.073, "cells": 123, "mean_from_the_stack_with_no_layer": 0.01}, "r2SCAN": {"vacuum_step_hafnia_less_silica_eV": -0.857, "slab_gap_eV": 3.225, "highest_filled_state_shares": {"O": 0.96, "Si": 0.0, "Hf": 0.01, "Dy": 0.02, "Sn": 0.01}, "lowest_empty_state_shares": {"O": 0.58, "Si": 0.07, "Hf": 0.0, "Dy": 0.02, "Sn": 0.32}, "threshold_shift_V": -1.067, "largest_force_left_eV_per_angstrom": 0.261, "dopants": {"Dy": {"effective_coordination_number": 5.21, "oxygen_bond_angstrom": 2.267, "share_of_its_oxygens_on_Si": 0.48, "share_of_its_oxygens_on_Hf": 0.52}, "Sn": {"effective_coordination_number": 4.42, "oxygen_bond_angstrom": 1.985, "share_of_its_oxygens_on_Si": 0.78, "share_of_its_oxygens_on_Hf": 0.11}}, "Si_O_Si_bridges": 38, "oxygens_on_one_Si": 20, "O_O_bonds": 0}, "structure_from_the_learned_potentials": {"cell_angstrom": [10.5, 10.5, 29.0], "elements": "O O O O O Si O Si O O O O Si O Si O Si O Si O O O O Si O Si Si Si O Si O O O Si O Si Si O Si Si O O Si O O Si O Si O O O O O O O Si Si O O O O Si O O O O O O Si O O Si O O O O Hf O Hf Hf Hf Hf O O O O O O O Hf O O O O O O Hf O Hf Hf O O O O O O Hf O O O O Hf O Hf O O O Hf O Hf O O O O Hf O O O O O Hf Hf Hf O O Hf Hf O O Hf O Hf Hf Hf O O Dy Dy Dy O Dy O Dy O Dy O Sn O O O Sn O O O O", "tags": "111010001010100110011111111010010001111111010010001100111010000001000010112111222221212221211121221211112122112121212222221122122212111112112112111111111111111111111", "positions_angstrom": [[6.939, 1.799, 9.563], [5.133, 6.457, 11.116], [2.468, 5.839, 11.572], [7.817, 4.798, 7.931], [5.155, 2.254, 15.652], [1.522, 1.25, 6.181], [5.402, 3.393, 7.674], [4.64, 0.647, 6.312], [5.76, 1.913, 12.013], [2.52, 8.545, 5.361], [3.903, 4.701, 9.692], [1.077, 5.396, 6.661], [5.43, 1.154, 9.384], [9.558, 6.74, 7.893], [8.636, 4.002, 6.775], [9.404, 1.137, 9.339], [6.172, 0.344, 11.87], [3.071, 0.876, 6.067], [10.462, 2.067, 8.534], [5.742, 10.152, 13.25], [8.671, 7.529, 14.273], [7.468, 6.561, 9.784], [3.894, 7.188, 14.312], [1.956, 7.448, 11.351], [8.941, 2.614, 11.514], [8.208, 6.039, 13.823], [4.146, 6.705, 15.846], [1.106, 8.886, 6.078], [7.344, 6.454, 12.488], [4.436, 5.568, 5.679], [0.708, 10.421, 5.618], [0.928, 2.738, 9.738], [4.964, 9.688, 5.678], [10.241, 6.297, 6.473], [1.336, 2.779, 5.575], [2.795, 8.334, 13.986], [3.989, 5.304, 11.191], [0.601, 0.408, 14.044], [5.934, 3.477, 12.323], [8.29, 1.538, 10.498], [2.432, 7.721, 9.827], [9.62, 5.091, 9.873], [2.011, 4.146, 6.207], [2.852, 10.223, 9.245], [1.316, 8.785, 7.705], [4.153, 4.334, 8.159], [6.699, 4.34, 11.153], [5.995, 3.208, 6.15], [0.04, 7.7, 5.695], [4.352, 5.691, 7.3], [2.793, 8.435, 12.359], [0.36, 5.651, 18.212], [7.597, 3.036, 6.044], [9.241, 5.176, 5.806], [4.201, 2.157, 9.819], [1.614, 1.436, 13.259], [6.704, 5.986, 11.096], [9.753, 3.099, 7.516], [7.812, 0.294, 11.544], [5.626, 4.54, 5.285], [3.855, 8.33, 7.6], [4.02, 8.399, 5.97], [4.667, 7.1, 5.234], [5.421, 1.825, 5.546], [1.115, 1.322, 7.726], [5.442, 10.408, 10.474], [2.792, 3.655, 7.561], [5.012, 0.698, 7.896], [2.661, 8.774, 8.622], [3.067, 4.83, 5.165], [4.439, 4.187, 12.301], [8.626, 5.834, 8.861], [2.102, 5.569, 20.138], [5.734, 0.312, 20.114], [2.201, 2.024, 23.833], [0.358, 8.189, 18.006], [3.972, 9.676, 19.742], [5.664, 3.048, 19.843], [7.451, 8.422, 23.406], [2.199, 5.835, 22.311], [0.451, 8.423, 23.409], [0.451, 3.171, 23.408], [7.451, 6.948, 22.018], [9.301, 0.333, 20.128], [0.45, 9.673, 21.824], [0.403, 7.522, 11.715], [0.451, 1.7, 22.018], [5.702, 7.276, 23.832], [0.451, 4.423, 21.826], [5.844, 6.832, 18.455], [9.199, 9.716, 23.78], [2.362, 8.384, 19.591], [2.174, 3.076, 20.13], [9.252, 5.561, 20.21], [9.2, 2.024, 23.832], [9.234, 8.338, 20.039], [3.951, 8.421, 23.409], [7.45, 1.699, 22.018], [7.535, 9.716, 19.63], [5.7, 5.835, 22.31], [3.142, 9.646, 14.895], [3.658, 0.277, 18.109], [5.557, 8.41, 19.557], [9.352, 4.941, 13.345], [2.2, 7.275, 23.835], [7.671, 8.276, 18.018], [5.7, 0.586, 22.308], [9.2, 7.274, 23.834], [7.676, 0.592, 18.14], [0.534, 0.368, 17.989], [3.948, 4.421, 21.827], [0.414, 9.551, 19.681], [7.45, 9.672, 21.822], [2.078, 6.775, 18.432], [3.949, 9.671, 21.825], [6.736, 3.493, 17.524], [2.198, 9.716, 23.782], [2.2, 0.586, 22.309], [0.451, 6.949, 22.019], [9.201, 0.587, 22.307], [5.7, 2.026, 23.833], [5.7, 4.467, 23.785], [9.4, 9.598, 15.526], [5.845, 10.31, 16.083], [7.45, 3.171, 23.409], [3.951, 1.699, 22.019], [9.053, 2.351, 16.023], [3.95, 6.948, 22.022], [7.448, 4.422, 21.825], [2.198, 4.466, 23.785], [7.289, 4.155, 19.591], [9.201, 5.836, 22.31], [9.235, 6.909, 18.663], [9.023, 3.107, 19.358], [7.558, 5.775, 18.296], [2.216, 1.758, 18.629], [3.974, 4.206, 19.706], [9.2, 4.465, 23.782], [2.122, 0.356, 20.198], [9.37, 1.763, 17.835], [5.701, 9.717, 23.782], [0.406, 4.201, 19.684], [6.117, 4.019, 15.689], [3.951, 3.171, 23.41], [1.739, 0.783, 11.754], [0.652, 2.904, 18.063], [7.384, 8.841, 15.881], [0.106, 4.364, 11.502], [0.9, 9.546, 16.131], [6.774, 3.442, 13.718], [10.079, 8.877, 13.323], [3.997, 5.882, 18.444], [9.154, 2.776, 13.937], [4.514, 5.138, 15.801], [5.592, 1.559, 17.823], [5.466, 7.425, 16.526], [2.425, 1.404, 10.068], [0.782, 2.859, 13.133], [3.095, 1.625, 13.875], [7.434, 5.479, 15.126], [4.599, 0.568, 14.709], [2.79, 7.218, 16.617], [1.24, 8.084, 14.441], [3.72, 2.949, 18.107], [5.763, 5.59, 20.177]]}, "structure_after_r2SCAN": {"cell_angstrom": [10.5, 10.5, 29.0], "elements": "O O O O O Si O Si O O O O Si O Si O Si O Si O O O O Si O Si Si Si O Si O O O Si O Si Si O Si Si O O Si O O Si O Si O O O O O O O Si Si O O O O Si O O O O O O Si O O Si O O O O Hf O Hf Hf Hf Hf O O O O O O O Hf O O O O O O Hf O Hf Hf O O O O O O Hf O O O O Hf O Hf O O O Hf O Hf O O O O Hf O O O O O Hf Hf Hf O O Hf Hf O O Hf O Hf Hf Hf O O Dy Dy Dy O Dy O Dy O Dy O Sn O O O Sn O O O O", "tags": "111010001010100110011111111010010001111111010010001100111010000001000010112111222221212221211121221211112122112121212222221122122212111112112112111111111111111111111", "positions_angstrom": [[6.97, 1.736, 9.511], [5.116, 6.494, 10.93], [2.556, 5.915, 11.589], [7.817, 4.798, 7.931], [5.369, 2.504, 15.362], [1.522, 1.25, 6.181], [5.402, 3.393, 7.674], [4.64, 0.647, 6.312], [5.861, 1.943, 12.03], [2.52, 8.545, 5.361], [3.812, 4.668, 9.684], [1.077, 5.396, 6.661], [5.452, 1.133, 9.382], [9.558, 6.74, 7.893], [8.636, 4.002, 6.775], [9.439, 1.084, 9.322], [6.227, 0.355, 11.876], [3.071, 0.876, 6.067], [10.462, 2.067, 8.534], [5.838, 10.224, 13.302], [8.637, 7.791, 13.803], [7.487, 6.646, 9.706], [3.892, 7.417, 13.944], [2.003, 7.484, 11.252], [8.871, 2.547, 11.49], [8.264, 6.23, 13.612], [4.21, 6.901, 15.463], [1.106, 8.886, 6.078], [7.21, 6.388, 12.385], [4.436, 5.568, 5.679], [0.708, 10.421, 5.618], [0.935, 2.744, 9.708], [4.964, 9.688, 5.678], [10.241, 6.297, 6.473], [1.336, 2.779, 5.575], [2.755, 8.563, 13.768], [4.029, 5.321, 11.146], [0.503, 0.817, 13.789], [6.051, 3.539, 12.177], [8.305, 1.48, 10.459], [2.457, 7.623, 9.721], [9.591, 5.077, 9.878], [2.011, 4.146, 6.207], [2.798, 10.192, 9.331], [1.316, 8.785, 7.705], [4.153, 4.334, 8.159], [6.666, 4.353, 10.888], [5.995, 3.208, 6.15], [0.04, 7.7, 5.695], [4.352, 5.691, 7.3], [2.691, 8.652, 12.128], [0.423, 6.062, 17.807], [7.597, 3.036, 6.044], [9.241, 5.176, 5.806], [4.259, 2.171, 9.793], [1.692, 1.791, 13.197], [6.675, 6.003, 10.944], [9.753, 3.099, 7.516], [7.848, 0.202, 11.486], [5.626, 4.54, 5.285], [3.855, 8.33, 7.6], [4.02, 8.399, 5.97], [4.667, 7.1, 5.234], [5.421, 1.825, 5.546], [1.115, 1.322, 7.726], [5.446, 10.421, 10.507], [2.792, 3.655, 7.561], [5.012, 0.698, 7.896], [2.661, 8.774, 8.622], [3.067, 4.83, 5.165], [4.538, 4.225, 12.243], [8.626, 5.834, 8.861], [2.174, 6.014, 19.737], [5.783, 0.746, 19.714], [2.277, 2.473, 23.434], [0.438, 8.611, 17.598], [4.024, 10.099, 19.346], [5.73, 3.49, 19.521], [7.527, 8.87, 23.008], [2.275, 6.284, 21.912], [0.526, 8.872, 23.01], [0.527, 3.62, 23.01], [7.527, 7.397, 21.62], [9.395, 0.772, 19.721], [0.526, 10.122, 21.425], [0.439, 7.354, 11.583], [0.527, 2.149, 21.62], [5.778, 7.725, 23.434], [0.527, 4.872, 21.427], [5.927, 7.246, 18.066], [9.274, 10.164, 23.381], [2.443, 8.813, 19.158], [2.257, 3.518, 19.746], [9.341, 6.03, 19.815], [9.276, 2.473, 23.433], [9.291, 8.773, 19.604], [4.027, 8.87, 23.011], [7.526, 2.148, 21.619], [7.579, 10.091, 19.233], [5.776, 6.284, 21.912], [3.123, 9.878, 14.643], [3.694, 0.708, 17.718], [5.626, 8.85, 19.137], [9.447, 5.176, 13.175], [2.276, 7.724, 23.436], [7.701, 8.655, 17.59], [5.776, 1.035, 21.909], [9.276, 7.723, 23.435], [7.735, 0.976, 17.822], [0.58, 0.784, 17.618], [4.024, 4.87, 21.428], [0.49, 9.974, 19.288], [7.526, 10.121, 21.424], [2.131, 7.184, 18.023], [4.024, 10.12, 21.426], [6.898, 3.811, 17.256], [2.274, 10.165, 23.384], [2.276, 1.035, 21.91], [0.527, 7.398, 21.621], [9.276, 1.036, 21.908], [5.776, 2.474, 23.434], [5.776, 4.916, 23.386], [9.333, 9.85, 15.08], [5.812, 10.559, 16.034], [7.526, 3.62, 23.01], [4.027, 2.148, 21.621], [9.111, 2.582, 15.766], [4.026, 7.397, 21.624], [7.524, 4.871, 21.427], [2.273, 4.915, 23.387], [7.367, 4.586, 19.245], [9.277, 6.284, 21.911], [9.298, 7.323, 18.24], [9.113, 3.548, 19.102], [7.624, 6.171, 17.92], [2.287, 2.212, 18.237], [4.047, 4.642, 19.323], [9.276, 4.914, 23.383], [2.192, 0.798, 19.803], [9.415, 2.155, 17.618], [5.777, 10.166, 23.383], [0.475, 4.641, 19.304], [6.288, 4.286, 15.421], [4.027, 3.62, 23.011], [2.162, 1.067, 11.826], [0.697, 3.323, 17.721], [7.286, 9.125, 15.435], [0.338, 4.913, 11.519], [0.824, 10.018, 15.756], [6.975, 3.692, 13.496], [10.032, 9.145, 13.017], [4.081, 6.299, 18.062], [9.28, 2.932, 13.676], [4.639, 5.356, 15.409], [5.678, 1.945, 17.608], [5.507, 7.69, 16.102], [2.46, 1.476, 9.992], [0.92, 3.209, 12.917], [2.972, 1.93, 14.172], [7.604, 5.771, 15.001], [4.588, 0.798, 14.67], [2.832, 7.403, 16.185], [1.181, 8.399, 14.19], [3.816, 3.379, 17.737], [5.844, 6.038, 19.786]]}, "notes_on_the_results": {"known_limit": "Where our DFT code holds a lanthanide's 4f shell in the core, it uses pslibrary's PAW files with an added f projector. That projector was set by agreement with VASP, so a repeat in VASP isn't wholly independent. "}, "run_times": ["melt and quench of 2 cells with the learned potential PET-MAD, 64 runs (165 atoms): 2,145 to 5,283 s each on 4 vCPUs (AMD EPYC, Intel Xeon).", "r²SCAN relaxation in our DFT code, 126 runs (165 atoms): 118 to 1,327 s each on 16 vCPUs (AMD EPYC, Intel Xeon).", "HSE06 single point in our DFT code, 4 runs (165 atoms): 868 to 1,175 s each on 16 vCPUs (AMD EPYC, Intel Xeon)."]}